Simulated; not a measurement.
{"formula": "Ba2ScO3Cl", "space_group": "P4/nmm", "property": "band gap", "method": {"name": "HSE06, without phonons or spin–orbit coupling, but for the values that name the coupling", "program": "dft", "known_error": "In our tests on crystals other than halides to which it gave 4 to 6 eV, HSE06 missed 14 measured band gaps by 0.4 eV on average, nearly always too narrow, and 28 edges of absorption by as much, either way."}, "structure": {"origin_choice": 2, "cell": {"a": 4.201, "c": 14.888}, "sites": [["Ba", "2c", 0.25, 0.25, 0.0962], ["Ba", "2c", 0.25, 0.25, 0.349], ["Sc", "2c", 0.25, 0.25, 0.7874], ["O", "2c", 0.25, 0.25, 0.9195], ["O", "4f", 0.75, 0.25, 0.2333], ["Cl", "2c", 0.25, 0.25, 0.577]], "relaxed_in": "r²SCAN", "starting_structure": "a calculated one from the Open Quantum Materials Database"}, "values": {"band_gap_eV": 4.95, "gap_type": "indirect", "valence_top_at": "M", "conduction_bottom_at": "Γ", "least_direct_gap_eV": 5.22, "least_direct_gap_at": "Γ", "band_gap_with_spin_orbit_eV": 4.95}, "ground_state": {"method": "r²SCAN", "program": "dft", "energy_above_hull_meV_per_atom": 0, "band_gap_eV": 3.95, "magnetic_order": "none"}, "notes_on_the_results": {"notes": ["Spin–orbit coupling doesn't change the gap in r²SCAN on this structure, and so is taken not to change HSE06's."]}, "run_times": {"this_property": ["HSE06 single point with band energies (14 atoms, 36 k-points, bands at 2 k-points): 21 s on 16 vCPUs (Intel Xeon).", "r²SCAN+SOC single point with band energies (14 atoms, 32 k-points, with a search for the band edges over many further k-points): 5 s on 16 vCPUs (AMD EPYC).", "Together these used 6.9 vCPU-minutes.", "Of these, the runs added for a study of the band edges with spin–orbit coupling (methods run: r²SCAN+SOC) used 80 vCPU-seconds.", "A calculation may also rest on runs that weren't added for it."]}}